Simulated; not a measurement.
{"formula": "EuPt2", "space_group": "Fd-3m", "property": "surface energy and work function", "of": {"face": "(1 1 1)", "termination": "half a plane of Pt, with Eu at 0.56 Å beneath it as cut"}, "method": {"name": "r²SCAN on a slab", "program": "dft", "known_error": "In our r²SCAN tests on four faces of Fe and Ni, work functions were 0.25 to 1.0 eV too low, and Fe's mean surface energy matched measurement; other magnets' are untested."}, "notes": ["The slab was started in the crystal's magnetic order, and no other was tried at the face.", "The surface stress is rough: in our test on one face of a metal, it went from 0.8 to 1.9 N/m with the mesh and the thickness.", "The moments are sizes, for each element's outermost atoms, however deep those lie. Each is within a sphere whose radius is about 0.4 of its atom's shortest bond, so a change in that bond at the face changes the value by that alone.", "The cut leaves half of one plane on each side, and a face that ends in a whole plane can have very different values.", "The cut breaks 34.7 Eu–Pt (3.21 Å), 11.6 Eu–Eu (3.35 Å) and 11.6 Pt–Pt (2.74 Å) bonds per nm², for the two new faces together.", "The slab is bare and stoichiometric. A learned potential (PET-OMat) chose its cut and starting positions, from which r²SCAN relaxed it. A reconstruction may have been missed, and no other thickness was tried.", "The values leave out spin–orbit coupling.", "The remaining notes are on the crystal's structure and ground state.", "r²SCAN puts Eu's filled 4f levels too high, which narrows the gap of a compound of divalent Eu or closes it, and its volume can be 5% too small.", "r²SCAN can choose the wrong magnetic order in a metal."], "caution": "The crystal's structure or ground state is in some doubt; see the notes after the results.", "values": {"surface_energy_J_per_m2": 1.39, "work_function_eV": 2.91, "tensile_surface_stress_averaged_over_directions_N_per_m": 2.3, "outer_atoms_move_out_from_slab_middle_A": {"Pt": -0.11}, "moment_within_spheres_of_topmost_atoms_μB": {"Eu": 6.87}, "their_moment_within_spheres_in_the_crystal_μB": {"Eu": 6.82}}, "structure": {"origin_choice": 2, "cell": {"a": 7.744}, "sites": [["Eu", "8a", 0.125, 0.125, 0.125], ["Pt", "16d", 0.5, 0.5, 0.5]], "relaxed_in": "r²SCAN", "starting_structure": "a measured one from the Crystallography Open Database", "slab": {"atoms": 36, "thickness_A": 13.4, "surface_cell": {"a": 5.48, "b": 9.48, "gamma": 90.0}}}, "ground_state": {"method": "r²SCAN", "program": "dft", "energy_above_hull_meV_per_atom": 0, "magnetic_order": "ferromagnetic"}, "notes_on_the_results": {"notes": ["Another cut of this face gives 1.43 J/m², as the mean of its two sides.", "The remaining notes are on the crystal's structure and ground state.", "Spin–orbit coupling takes the ground state's density of states at the Fermi level from 1.00 to 1.24 per eV per atom. So large a change may come from a sharp peak, and is then unreliable."]}, "run_times": {"this_property": ["The learned potential PET-OMat, first guess at the structure, which DFT may not use (6 atoms): 11 s on 4 vCPUs (Intel Xeon).", "The learned potential PET-OMat, screening and relaxations of candidate slabs, 3 runs (at most 96 atoms): from 26 s (1 face) to 90 s (7 faces) on 16 vCPUs, summing to 2.7 min.", "r²SCAN relaxation in a fixed cell, 7 runs (spin-polarised, cell with vacuum): from 58 s (18 atoms, 49 k-points, 4 steps) to 2.7 min (36 atoms, 28 k-points, 5 steps) on 16 vCPUs (AMD EPYC), summing to 11 min.", "r²SCAN single point, 10 runs (spin-polarised): from 55 s (12 atoms, 833 k-points) to 3.0 min (36 atoms, 60 k-points, cell with vacuum) on 16 vCPUs, summing to 18 min.", "r²SCAN single point, 3 runs (6 atoms, spin-polarised): from 1.9 min (1,500 k-points) to 3.5 min (1,680 k-points) on 4 vCPUs (AMD EPYC), summing to 7.5 min.", "Together these used 9.0 vCPU-hours.", "These runs were for 7 cuts of its faces together."]}}